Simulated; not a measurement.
{"formula": "Cs2PtH6", "space_group": "Fm-3m", "property": "band gap under pressure", "method": {"name": "r²SCAN, from cells of slightly less and more volume with the shape and atoms relaxed, at 0 K", "program": "dft", "known_error": "In our tests of r²SCAN on nine mostly stiff crystals without moments, the gap's dE/d ln V was on average 1.0 eV from the measured one and its dE/dP 7 meV per GPa, though a soft crystal's error per GPa can be many times that."}, "notes": ["The slopes leave out spin–orbit coupling, which can change them.", "The remaining notes are on the crystal's structure and ground state.", "The gap in r²SCAN is typically 20 to 30% too narrow, by our tests.", "With spin–orbit coupling a gap in r²SCAN is usually too narrow, so it needn't be nearer the real one than the gap without."], "caution": "Some of these results are doubtful; see the notes after them.", "structure": {"cell": {"a": 8.978}, "sites": [["Cs", "8c", 0.25, 0.25, 0.25], ["Pt", "4a", 0, 0, 0], ["H", "24e", 0.1828, 0, 0]], "relaxed_in": "r²SCAN", "starting_structure": "a calculated one from the Materials Project"}, "values": {"gap_slope_with_pressure_meV_per_GPa": -65.1, "gap_slope_with_log_volume_eV": 0.91, "least_direct_gap_slope_with_log_volume_eV": 0.91, "hydrostatic_bulk_modulus_GPa": 14.0}, "ground_state": {"method": "r²SCAN", "program": "dft", "energy_above_hull_meV_per_atom": 0, "band_gap_eV": 4.25, "band_gap_with_spin_orbit_eV": 4.12, "magnetic_order": "none"}, "notes_on_the_results": {"notes": ["With 2% less and more volume (steps of 0.02 in ln V), and the shape and atoms relaxed, the pressure changes by +0.29 and −0.27 GPa, which is a bulk modulus of 14.0 GPa.", "The r²SCAN gap changes by −19 meV when squeezed and by +17 meV when stretched, so dE/d ln V is 0.91 eV and dE/dP is −65.1 meV per GPa.", "The gap stays direct, so the least direct gap has nearly the same slope.", "A slope of under 1 eV in the volume is within the method's error, so even its sign is unsure."]}, "run_times": {"this_property": ["r²SCAN relaxation in a fixed cell, 3 runs (9 atoms, 6×6×6 k-mesh): from 8 s (1 step) to 9 s (3 steps) on 4 vCPUs (AMD EPYC), summing to 26 s.", "r²SCAN single point with band energies, 3 runs (9 atoms, 4×4×4 k-mesh, bands at 22 k-points): 6 s each on 4 vCPUs (AMD EPYC), summing to 18 s.", "Together these used 2.9 vCPU-minutes."]}}